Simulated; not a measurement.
{"formula": "ErAgP2Se6", "space_group": "P-31c", "property": "band gap under pressure", "method": {"name": "r²SCAN+rVV10, from cells of slightly less and more volume with the shape and atoms relaxed, at 0 K", "program": "our DFT code", "known_error": "In our tests of r²SCAN on nine mostly stiff crystals without moments, the gap's dE/d ln V was on average 1.0 eV from the measured one and its dE/dP 7 meV per GPa, though a soft crystal's error per GPa can be many times that; none of those tests used our PAW files with 4f in the core."}, "notes": ["Its molecules, chains or layers are only weakly bound to one another, so the modulus, and any slope per GPa, is rough.", "With 4f held in the core, the band edges are those of the other electrons, and the real crystal may have a 4f level between them.", "The remaining notes are on the crystal's structure and ground state.", "Er is calculated as trivalent, with its 4f electrons held in the core, so their moment and levels are left out. Its PAW file is pslibrary's, regenerated with an added f projector that was set by agreement with VASP.", "r²SCAN+rVV10 puts Cu's and Ag's filled d levels too high, so such a compound's gap is typically 0.6 to 1.1 eV too narrow, and can close."], "structure": {"cell": {"a": 6.567, "c": 13.478}, "sites": [["Ag", "2c", "1/3", "2/3", 0.25], ["Er", "2a", 0, 0, 0.25], ["P", "4f", "1/3", "2/3", 0.6663], ["Se", "12i", 0.0199, 0.3438, 0.6175]], "relaxed_in": "r²SCAN+rVV10", "starting_structure": "a calculated one from the Materials Project"}, "values": {"gap_slope_with_pressure_meV_per_GPa": -71.9, "gap_slope_with_log_volume_eV": 1.7, "least_direct_gap_slope_with_log_volume_eV": 1.14, "hydrostatic_bulk_modulus_GPa": 23.7}, "ground_state": {"method": "r²SCAN+rVV10", "program": "our DFT code", "energy_above_hull_meV_per_atom": 0, "band_gap_eV": 1.89, "magnetic_order_without_4f_moments": "none"}, "notes_on_the_results": {"notes": ["With 2% less and more volume (steps of 0.02 in ln V), and the shape and atoms relaxed, the pressure changes by +0.52 and −0.42 GPa, which is a bulk modulus of 23.7 GPa. Each 1% of volume changes a by 0.16% and c by 0.67%.", "The r²SCAN+rVV10 gap changes by −34 meV when squeezed and by +34 meV when stretched, so dE/d ln V is 1.70 eV and dE/dP is −71.9 meV per GPa.", "The least direct gap changes by −22 meV when squeezed and by +23 meV when stretched, so its dE/d ln V is 1.14 eV and its dE/dP is −48.1 meV per GPa."]}, "run_times": {"this_property": ["Our DFT code, r²SCAN+rVV10 relaxation in a fixed cell, 7 runs (20 atoms, 108 k-points): from 13 s (1 step) to 31 s (5 steps) on 16 vCPUs, summing to 2.5 min.", "Our DFT code, r²SCAN+rVV10 single point with band energies, 3 runs (20 atoms, 32 k-points, bands at 23 k-points): 12 to 13 s each on 16 vCPUs (AMD EPYC), summing to 37 s.", "Together these used 51 vCPU-minutes."]}}